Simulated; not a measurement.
{"formula": "Na2NpO3", "space_group": "C2/m", "property": "effective masses", "method": {"name": "r²SCAN without spin–orbit coupling or phonons, as the bare bands' conductivity masses, averaged over each edge's carriers at 300 K", "program": "The DFT code and BoltzTraP2 26.3.1"}, "notes": ["A carrier's mass is the harmonic mean over directions.", "The distance to the next band is the least at one k-point, among the states within 0.1 eV of the edge.", "The masses are averaged over magnetic domains.", "The moments are held in their order, which a real crystal may have lost at 300 K. Another order, even of nearly the same energy, can halve or double a heavy mass.", "Values are capped at 50 mₑ. A heavier mass is only rough, and the interpolation's noise can make it far too light.", "The magnetic cell is 4 times as large as the crystal's primitive cell. That folds the bands, so the next band can be the same one, brought from another wavevector.", "In reality an actinide's 5f bands are much changed by spin–orbit coupling and by correlation, which are left out, so the figures for any edge that is made of them are only a rough guide.", "The remaining notes are on the crystal's structure and ground state.", "A partly filled 5f shell has several states in r²SCAN, and a calculation can end in one that is up to 0.1 eV per atom above the lowest, with another gap and another ranking of the magnetic orders.", "The ground state's moments on neptunium are the spins alone, without the orbital moments that spin–orbit coupling brings. The real moments on neptunium, and their order, may be quite different, or they may vanish.", "r²SCAN puts the filled 5f levels of neptunium too high and the empty ones too low, so the real gap may be much wider than r²SCAN's, as it was by 1.5 to 2 eV in our tests of three dioxides.", "With spin–orbit coupling a gap in r²SCAN is usually too narrow, so it needn't be nearer the real one than the gap without.", "r²SCAN can choose the wrong magnetic order, or give one to a crystal that really has none."], "caution": "Some of these results are doubtful; see the notes after them.", "values": {"electron_mass_mₑ": 23, "electron_masses_by_direction_mₑ": {"along a": 11, "along b": 29, "normal to the ab plane": "over 50"}, "electron_density_of_states_mass_mₑ": 16, "effective_density_of_conduction_states_at_300_K_per_cm3": 1.6e+21, "distance_to_the_next_conduction_band_of_its_spin_eV": 0.0, "hole_mass_mₑ": 47, "hole_masses_by_direction_mₑ": {"along a": 21, "along b": "over 50", "normal to the ab plane": "over 50"}, "hole_density_of_states_mass_mₑ": 26, "effective_density_of_valence_states_at_300_K_per_cm3": 3.4e+21, "distance_to_the_next_valence_band_of_its_spin_eV": 0.0}, "structure": {"cell": {"a": 5.994, "b": 10.34, "c": 5.858, "beta": 110.32}, "sites": [["Na", "2a", 0, 0, 0], ["Na", "2d", 0, 0.5, 0.5], ["Na", "4g", 0, 0.3429, 0], ["Np", "4h", 0, 0.1672, 0.5], ["O", "4i", 0.2122, 0, 0.7234], ["O", "8j", 0.2438, 0.1819, 0.2819]], "relaxed_in": "r²SCAN", "starting_structure": "a calculated one from the Alexandria database"}, "ground_state": {"method": "r²SCAN", "program": "dft", "energy_above_hull_meV_per_atom": 0, "magnetic_order": "antiferromagnetic"}, "notes_on_the_results": {"notes": ["Electrons: 10.7 mₑ along a, 29.4 along b and 320 normal to the ab plane, with a harmonic mean of 22.9. Their density-of-states mass, with all bands and valleys, is 15.7 mₑ. At the edge's own wavevector, the next band of its spin lies 0.05 eV higher. Among the states within 0.1 eV of the edge, that vertical distance falls to zero.", "Holes: 21.4 mₑ along a, 63 along b and 930 normal to the ab plane, with a harmonic mean of 47.1. Their density-of-states mass, with all bands and valleys, is 26.2 mₑ. At the edge's own wavevector, the next band of its spin lies 0.01 eV lower. Among the states within 0.1 eV of the edge, that vertical distance falls to zero.", "The gap of these bands, 1.34 eV, is well under HSE06's, 3.34, so their edges may be other states than the real ones, or have other shapes.", "The remaining notes are on the crystal's structure and ground state.", "The ground state's band edges weren't searched for again with spin–orbit coupling, so its gap with that may be too wide."], "on_the_method": {"known_error": "We have no test on magnets or on bands as narrow as its electrons' and holes', whose masses depend strongly on the functional, and whose real carriers often hop as small polarons."}}, "run_times": {"this_property": ["r²SCAN single point with band energies, 6 runs (48 atoms, 72 k-points, spin-polarised): from 11 min to 31 min (both of those: bands at 160 k-points) on 32 vCPUs, summing to 2.1 h.", "BoltzTraP2, band interpolation and Boltzmann transport (48 atoms, 44 bands, 244 irreducible k-points): 7 s on 4 vCPUs (AMD EPYC).", "Together these used 66 vCPU-hours."]}}